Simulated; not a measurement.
{"formula": "Ca2NiWO6", "space_group": "P2_1/c", "property": "relaxed structure and formation energy", "method": {"name": "r²SCAN+U (U = 2.4 eV on Ni and 3 eV on W)", "program": "dft", "known_error": "On oxides and halides with a U in our tests, it missed measured formation enthalpies by 0.03 eV per atom and volumes by 1% on average. Its competing phases and elements may have used any of our builds. Put on one zero, their energies agreed within 0.13 meV per atom in nine of ten, but about one magnetic run in fifty ended in another state."}, "notes": ["A learned potential took the relaxation's first steps, and DFT finished it. No distortion of lower symmetry was looked for, except any that an order of spins or orbitals brings, so the crystal may be unstable against one.", "The values with spin–orbit coupling rest on a further run, with no atom moved and the spins started along c. All the others leave it out.", "The hull is built from a list of measured and predicted phases of these elements, in the same method. Most of those were relaxed by a learned potential and then loosely by DFT, which in a few left the potential's cell as it was.", "The energies of the metals with a U, and of O₂, F₂ and Cl₂, each have a shift that is fitted to measured formation enthalpies.", "A label such as O1 counts that element's sites, in the structure's order.", "The formation energy is relative to fcc Ca, Ni's fitted energy, W's fitted energy and O₂'s fitted energy.", "Its gap is called direct or indirect in the zone of the magnetic cell, which is twice as large as the crystal's primitive cell and folds its bands.", "The formation energy isn't corrected for spin–orbit coupling.", "In our tests on oxides of divalent Mn or Ni, the gap in r²SCAN with a U was mostly too narrow, by up to 1.8 eV.", "r²SCAN+U can choose the wrong magnetic order, or give one to a crystal that really has none."], "structure": {"cell": {"a": 5.388, "b": 5.553, "c": 9.351, "beta": 124.8}, "sites": [["Ca", "4e", 0.2348, 0.0535, 0.7476], ["Ni", "2a", 0, 0, 0], ["W", "2d", 0.5, 0, 0.5], ["O", "4e", 0.1682, 0.1942, 0.4559], ["O", "4e", 0.2599, 0.7156, 0.4505], ["O", "4e", 0.3497, 0.0279, 0.2591]], "relaxed_in": "r²SCAN+U (U = 2.4 eV on Ni and 3 eV on W)", "before_relaxation": {"source": "a measured one from the Crystallography Open Database", "space_group": "P2_1/c", "cell": {"a": 5.405, "b": 5.537, "c": 9.379, "beta": 124.94}, "sites": [["Ca", "4e", 0.2407, 0.0489, 0.7514], ["Ni", "2a", 0, 0, 0], ["W", "2d", 0.5, 0, 0.5], ["O", "4e", 0.1703, 0.1943, 0.457], ["O", "4e", 0.2603, 0.7162, 0.4534], ["O", "4e", 0.3448, 0.0254, 0.2588]]}}, "values": {"formation_energy_eV_per_atom": -2.626, "energy_above_hull_meV_per_atom": 0, "band_gap_eV": 3.4, "gap_is_direct": false, "least_direct_gap_eV": 3.43, "density_g_per_cm3": 6.05, "volume_Å3_per_atom": 11.49, "magnetic_order": "antiferromagnetic", "kind_of_order_is_decided_in_this_method": true, "net_moment_μB_per_formula_unit": 0.0, "band_gap_with_spin_orbit_eV": 3.31, "dimensions_of_bonding": 3, "is_polar": false, "nearest_neighbours_Å": {"W–O": 1.92, "Ni–O": 2.06, "Ca–O": 2.32}, "neighbours": {"Ca": "8 O at 2.32 to 2.72 Å [1 more O at 3.15 Å]", "Ni": "6 O (2 at 2.06, 2 at 2.07 and 2 at 2.09 Å) [NiO₆ octahedron]", "W": "6 O at 1.92 Å [WO₆ octahedron]", "O1": "1 W at 1.92 Å, 1 Ni at 2.07 Å (W–O–Ni 151°) and 3 Ca (1 at 2.35, 1 at 2.59 and 1 at 2.66 Å)", "O2": "1 W at 1.92 Å, 1 Ni at 2.09 Å (W–O–Ni 150°) and 3 Ca (1 at 2.36, 1 at 2.56 and 1 at 2.72 Å)", "O3": "1 W at 1.92 Å, 1 Ni at 2.06 Å (W–O–Ni 150°) and 2 Ca at 2.32 and 2.39 Å"}, "shortest_distances_of_other_pairs_Å": {"Ca–Ni": 3.12, "Ca–W": 3.15, "Ca–Ca": 3.77, "Ni–W": 3.84}, "lowest_mixture_of_other_formulas": [{"formula": "Ca3WO6", "space_group": "R-3", "share_of_atoms": 0.5, "formation_energy_eV_per_atom": -3.064, "structure_is_from": "the Materials Project"}, {"formula": "CaWO4", "space_group": "I4_1/a", "share_of_atoms": 0.3, "formation_energy_eV_per_atom": -2.815, "structure_is_from": "the Materials Project"}, {"formula": "NiO", "space_group": "Fm-3m", "share_of_atoms": 0.2, "formation_energy_eV_per_atom": -1.234, "structure_is_from": "the Materials Project"}], "energy_above_that_mixture_meV_per_atom": -3}, "measured": ["Measured at an unlisted temperature: a = 5.405 Å, b = 5.537 Å, c = 9.379 Å and β = 124.94° (Zeitschrift für Naturforschung B 58, 127, 2003; COD 7222333). The relaxed volume is 0.2% smaller. In the measured cell, the relaxed fractional coordinates put every atom within 0.04 Å of its measured place.", "The measured magnetic order is antiferromagnetic, by magnetic susceptibility, on a polycrystal, at low temperature (Lopez et al., Physica B: Condensed Matter, 2007).", "The measured ordered moment of its Ni atoms is 1.94 μB, at 10 K, by neutron diffraction, on a powder (Eriksson et al., Ferroelectrics, 2006).", "The measured Néel temperature is 52.5 K, by magnetic susceptibility, on a polycrystal (Lopez et al., Physica B: Condensed Matter, 2007).", "A real order can be non-collinear, or repeat over a longer distance than any of the few arrangements that are calculated.", "An ordered moment that is measured by neutrons includes the orbital part, and in an antiferromagnet is lowered by zero-point fluctuations of the spins, while a calculated one is the spin within a sphere.", "Measured: volume 11.50 Å³/atom (diffraction)."], "notes_on_the_results": {"notes": ["Through its 8 O, Ca shares faces with 1 Ni and 1 W, edges with 4 Ca, 2 Ni and 2 W, and corners with 6 Ca, 1 Ni and 1 W. Through its 6 O, Ni shares faces with 2 Ca, edges with 4 Ca, and corners with 2 Ca and 6 W. Through its 6 O, W shares faces with 2 Ca, edges with 4 Ca, and corners with 2 Ca and 6 Ni.", "The Ca₃WO₆ in the mixture lies 8 meV per atom below a measured form, which is in space group P2_1/c (COD 1563081).", "Another structure of this formula, one from the Materials Project in space group C2/m, lies 22 meV per atom above the crystal.", "The relaxed crystal is itself among the listed phases, one from the Materials Project, and the Materials Project or the COD lists a sample in its space group.", "Occupations of the d shells' natural orbitals, out of 1 for each spin, with U = 2.4 eV on Ni and 3 eV on W: Ni, majority 1.00 × 3, 0.99 × 2 and minority 0.99 × 3, 0.14 × 2; W, 0.40 × 2, 0.36, 0.35, 0.34 in both spins."]}, "run_times": {"relaxation_and_ground_state": ["r²SCAN+U single point, 9 runs: from 8 s (20 atoms, 36 k-points, spin-polarised, light settings) to 54 s (20 atoms, 192 k-points, spin-polarised) on 4 vCPUs, summing to 4.2 min.", "r²SCAN+U single point, 7 runs (spin-polarised): from 8 s (20 atoms, 36 k-points, light settings) to 29 s (40 atoms, 96 k-points) on 16 vCPUs (AMD EPYC), summing to 1.9 min.", "r²SCAN+U relaxation (20 atoms, 36 k-points, spin-polarised, 5 steps): 29 s on 4 vCPUs (Intel Xeon 6975P-C).", "r²SCAN+U single point with band energies, 3 runs (40 atoms, 96 k-points, spin-polarised): from 44 s (bands at 10 k-points) to 69 s (bands at 72 k-points) on 16 vCPUs (AMD EPYC), summing to 2.7 min.", "r²SCAN+U single point with band energies (40 atoms, 18 k-points, bands at 13 k-points, spin-polarised): 58 s on 4 vCPUs (AMD EPYC).", "r²SCAN+U+SOC single point with band energies (40 atoms, 18 k-points, bands at 13 k-points): 5.2 min on 16 vCPUs (AMD EPYC).", "Together these used 3.0 vCPU-hours."]}}